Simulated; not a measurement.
{"formula": "Pt2Ga13", "space_group": "P-1", "property": "orbital make-up of the electronic states", "method": {"name": "r²SCAN, with Löwdin's projections of the states", "program": "our DFT code", "known_error": "In our tests on 61 crystals, our DFT code and VASP agreed within 0.05 eV on a centre and 1 point on a share nine times in ten, but another choice of orbitals often changes a share by 10 to 60% of itself, and typically moves a centre by 0.1 eV, or by 0.3 for an early metal's d and 0.7 for a metal's p."}, "notes": ["Our DFT code projects the states on free atoms' orbitals, made orthogonal by Löwdin's method, and our own script averages over energy, so counts and shares are approximate.", "A shell's centre is the mean energy of the middle 80% of its filled states, over all its element's atoms, and its marks are the means around their 10% and 90% points. Its count includes its share of the bonds, so a formally empty shell has one too.", "Energies are from the Fermi level, and states are counted down to −12 eV, or −17 for Ga 4s and Ga 4p. A shell may have gaps between its marks, so its centre is a mean and needn't be a level. Weight in a distant band can pull a mark far out, and the centre too.", "Densities of states are of both spins, and are converged to about 5%, except beside narrow peaks and in dips. Those at the Fermi level are averaged over about 0.1 eV, so beside a steep edge they take in its tail.", "The rest of the states lies in shells that aren't named, such as most elements' outer s, or in no orbital, as between the atoms. Most metals' empty p shells aren't projected on, so their neighbours' counts and shares take in part of that weight.", "These states are calculated without spin–orbit coupling, which would split Pt 5d."], "structure": {"cell": {"a": 5.724, "b": 6.484, "c": 7.766, "alpha": 74.46, "beta": 77.78, "gamma": 87.97}, "sites": [["Pt", "2i", 0.2003, 0.0659, 0.6804], ["Ga", "1a", 0, 0, 0], ["Ga", "2i", 0.0932, 0.1983, 0.359], ["Ga", "2i", 0.1016, 0.6361, 0.3387], ["Ga", "2i", 0.2194, 0.484, 0.0403], ["Ga", "2i", 0.4261, 0.3667, 0.7386], ["Ga", "2i", 0.4354, 0.7658, 0.5792], ["Ga", "2i", 0.4738, 0.8624, 0.9085]], "relaxed_in": "r²SCAN", "starting_structure": "a calculated one from the Alexandria database"}, "values": {"filled_shells": {"Pt 5d": {"electrons_per_atom": 8.9, "centre_eV": -4.43, "lower_mark_eV": -6.2, "upper_mark_eV": -2.5}, "Ga 4s": {"electrons_per_atom": 1.1, "centre_eV": -6.06, "lower_mark_eV": -10.0, "upper_mark_eV": -1.6}, "Ga 4p": {"electrons_per_atom": 1.9, "centre_eV": -4.07, "lower_mark_eV": -9.0, "upper_mark_eV": -0.7}}, "states_at_the_fermi_level_per_eV_per_atom": 0.3, "mean_states_per_eV_per_atom_in_ranges_from_the_fermi_level": {"−1.5 to 0 eV": 0.34, "−0.3 to 0 eV": 0.31, "0 to 0.3 eV": 0.29, "0 to 1.5 eV": 0.34}, "shares_at_the_fermi_level_percent": {"Ga 4p": 69, "Ga 4s": 21, "Pt 5d": 6, "the rest": 4}, "states_at_the_fermi_level_per_eV_per_atom_of_its_element": {"Pt 5d": 0.14, "Ga 4s": 0.071, "Ga 4p": 0.24}}, "ground_state": {"method": "r²SCAN", "program": "our DFT code", "energy_above_hull_meV_per_atom": 83, "magnetic_order": "none"}, "notes_on_the_results": {"notes": ["Within 1.5 eV of the Fermi level the density of states, per eV and atom and averaged over about 0.1 eV, is highest (0.40) at +1.40 eV. Within 1.5 eV of the Fermi level it is lowest (0.28) at +0.25 eV."]}, "run_times": {"this_property": ["Our DFT code, r²SCAN single point with density of states (15 atoms, 210 k-points, 1,188-point k-mesh for the density of states): 3.2 min on 16 vCPUs (Intel Xeon)."]}}